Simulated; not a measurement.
{"formula": "Tl3HoSb2Se6", "space_group": "C2/m", "property": "orbital make-up of the electronic states", "method": {"name": "r²SCAN+rVV10, with Löwdin's projections of the states", "program": "our DFT code", "known_error": "In our tests on 61 crystals, our DFT code and VASP agreed within 0.05 eV on a centre and 1 point on a share nine times in ten, but another choice of orbitals often changes a share by 10 to 60% of itself, and typically moves a centre by 0.1 eV, or by 0.3 for an early metal's d and 0.7 for a metal's p."}, "notes": ["Our DFT code projects the states on free atoms' orbitals, made orthogonal by Löwdin's method, and our own script averages over energy, so counts and shares are approximate.", "A shell's centre is the mean energy of the middle 80% of its filled states, over all its element's atoms, and its marks are the means around their 10% and 90% points. Its count includes its share of the bonds, so a formally empty shell has one too.", "Energies are from the valence-band top, and states are counted down to −17 eV. A shell may have gaps between its marks, so its centre is a mean and needn't be a level. Weight in a distant band can pull a mark far out, and the centre too.", "The shares of the highest filled and the lowest empty state are means over any states that are degenerate with them. Those within 0.3 eV can differ, since a flatter band nearby can outweigh that state.", "The rest of the states lies in shells that aren't named, such as most elements' outer s, or in no orbital, as between the atoms. Most metals' empty p shells aren't projected on, so their neighbours' counts and shares take in part of that weight.", "The d shell of Ho is wide enough to take in part of the neighbours' states, so its weight in the filled states can be too high.", "These states are calculated without spin–orbit coupling, which would split Sb 5p, Se 4p and Tl 6p.", "The remaining notes are on the crystal's structure and ground state.", "Ho is calculated as trivalent, with its 4f electrons held in the core, so their moment and levels are left out. Its PAW file is pslibrary's, regenerated with an added f projector that was set by agreement with VASP.", "Without spin–orbit coupling, a narrow gap in r²SCAN+rVV10 of a compound of Sb, Te, Hg or Tl can be too wide as well as too narrow.", "With spin–orbit coupling a gap in r²SCAN+rVV10 is usually too narrow, so it needn't be nearer the real one than the gap without.", "The ground state's values with spin–orbit coupling are our DFT code's without it, plus the changes that VASP finds in r²SCAN, since our DFT code can't add it with our PAW files that hold 4f electrons in the core."], "caution": "The crystal's structure or ground state is in some doubt; see the notes after the results.", "values": {"filled_shells": {"Tl 6s": {"electrons_per_atom": 1.9, "centre_eV": -4.75, "lower_mark_eV": -6.1, "upper_mark_eV": -1.0}, "Tl 6p": {"electrons_per_atom": 1.0, "centre_eV": null, "lower_mark_eV": null, "upper_mark_eV": -1.2}, "Ho 5d": {"electrons_per_atom": 1.8, "centre_eV": null, "lower_mark_eV": null, "upper_mark_eV": -0.6}, "Sb 5s": {"electrons_per_atom": 1.9, "centre_eV": -8.18, "lower_mark_eV": -12.3, "upper_mark_eV": -0.7}, "Sb 5p": {"electrons_per_atom": 2.4, "centre_eV": null, "lower_mark_eV": null, "upper_mark_eV": -2.4}, "Se 4p": {"electrons_per_atom": 4.6, "centre_eV": -2.52, "lower_mark_eV": -5.3, "upper_mark_eV": -0.8}}, "shares_within_0.3_eV_of_the_valence_band_top_percent": {"Se 4p": 63, "Tl 6s": 13, "Sb 5s": 10, "Ho 5d": 6, "Sb 5p": 3, "Tl 6p": 2, "the rest": 3}, "shares_within_0.3_eV_of_the_conduction_band_bottom_percent": {"Tl 6p": 50, "Sb 5p": 23, "Se 4p": 10, "Tl 6s": 1, "Ho 5d": 1, "the rest": 16}, "shares_of_the_highest_filled_state_percent": {"Se 4p": 66, "Tl 6s": 17, "Sb 5p": 11, "Tl 6p": 1, "the rest": 4}, "shares_of_the_lowest_empty_state_percent": {"Tl 6p": 53, "Sb 5p": 24, "Se 4p": 6, "the rest": 17}}, "structure": {"cell": {"a": 7.19, "b": 12.454, "c": 7.944, "beta": 107.54}, "sites": [["Tl", "2a", 0, 0, 0], ["Tl", "4g", 0, 0.3343, 0], ["Ho", "2d", 0, 0.5, 0.5], ["Sb", "4h", 0, 0.1666, 0.5], ["Se", "4i", 0.2384, 0, 0.7075], ["Se", "8j", 0.2351, 0.3348, 0.7093]], "relaxed_in": "r²SCAN+rVV10", "starting_structure": "a calculated one from the Alexandria database"}, "ground_state": {"method": "r²SCAN+rVV10", "program": "our DFT code", "energy_above_hull_meV_per_atom": 5, "magnetic_order_without_4f_moments": "none"}, "notes_on_the_results": {"notes": ["Part of Tl 6p lies far down, among the s bands, which pull its lower mark down to −13.1 eV, and can pull its centre too, which comes out at −4.69 eV, so neither is given as a value.", "Part of Ho 5d lies far down, among the s bands, which pull its lower mark down to −12.4 eV, and can pull its centre too, which comes out at −3.52 eV, so neither is given as a value.", "Part of Sb 5p lies far down, among the s bands, which pull its lower mark down to −10.8 eV, and can pull its centre too, which comes out at −4.26 eV, so neither is given as a value.", "The remaining notes are on the crystal's structure and ground state.", "The ground state's band edges weren't searched for again with spin–orbit coupling, so its gap with that may be too wide."]}, "run_times": {"this_property": ["Our DFT code, r²SCAN+rVV10 single point with density of states (12 atoms, 4×4×4 k-mesh, 648-point k-mesh for the density of states): 53 s on 16 vCPUs (Intel Xeon)."]}}